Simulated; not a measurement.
{"formula": "Cs3Sn2Br4Cl3", "space_group": "Immm", "property": "relaxed structure and formation energy", "method": {"name": "r²SCAN+rVV10", "program": "dft"}, "notes": ["The values with spin–orbit coupling rest on a further run, with no atom moved. All the others leave it out.", "The hull is built from a list of measured and predicted phases of these elements, in the same method. Most of those were relaxed by a learned potential and then loosely by DFT, which in a few left the potential's cell as it was.", "A label such as Cs1 counts that element's sites, in the structure's order.", "The formation energy is relative to bcc Cs, grey Sn, solid Br₂ and Cl₂ molecules.", "Our list of phases has no other structure of this formula, so none was compared.", "With spin–orbit coupling a gap in r²SCAN+rVV10 is usually too narrow, so it needn't be nearer the real one than the gap without."], "caution": "Some of these results are doubtful; see the notes after them.", "values": {"formation_energy_eV_per_atom": -1.611, "energy_above_hull_meV_per_atom": 16, "cohesive_energy_eV_per_atom": 3.21, "band_gap_eV": 1.09, "gap_is_direct": true, "least_direct_gap_eV": 1.09, "density_g_per_cm3": 3.85, "volume_Å3_per_atom": 38.17, "magnetic_order": "none", "formation_energy_with_spin_orbit_eV_per_atom": -1.605, "band_gap_with_spin_orbit_eV": 0.96, "least_direct_gap_with_spin_orbit_eV": 0.96, "dimensions_of_bonding": 3, "is_polar": false, "nearest_neighbours_Å": {"Sn–Cl": 2.76, "Sn–Br": 2.88, "Cs–Br": 3.55}, "neighbours": {"Cs1": "4 Br at 3.82 Å and 8 Cl (4 at 3.96 and 4 at 3.99 Å) [CsBr₄Cl₈ cuboctahedron]", "Cs2": "7 Br (1 at 3.55, 2 at 3.73 and 4 at 4.03 Å) and 2 Cl at 3.77 Å", "Sn": "3 Cl (2 at 2.76 and 1 at 2.79 Å) and 3 Br (2 at 2.88 and 1 at 2.92 Å) [SnCl₃Br₃ octahedron, angles 87 to 93°]", "Br1": "1 Sn at 2.92 Å and 5 Cs (1 at 3.55 and 4 at 4.03 Å)", "Br2": "2 Sn at 2.88 Å (174° apart) and 4 Cs (2 at 3.73 and 2 at 3.82 Å)", "Cl1 and Cl2": "2 Sn at 2.76 to 2.79 Å (177 to 180° apart) and 4 Cs at 3.77 to 3.99 Å"}, "lowest_mixture_of_other_formulas": [{"formula": "CsSnCl3", "space_group": "P2_1/c", "share_of_atoms": 0.417, "formation_energy_eV_per_atom": -1.724, "structure_is_from": "the Materials Project"}, {"formula": "Cs4SnBr6", "space_group": "R-3c", "share_of_atoms": 0.393, "formation_energy_eV_per_atom": -1.741, "structure_is_by_analogy": true}, {"formula": "CsSn2Br5", "space_group": "I4/mcm", "share_of_atoms": 0.191, "formation_energy_eV_per_atom": -1.18, "structure_is_from": "the Materials Project"}], "energy_above_that_mixture_meV_per_atom": 16}, "structure": {"cell": {"a": 5.521, "b": 5.759, "c": 28.812}, "sites": [["Cs", "2a", 0, 0, 0], ["Cs", "4i", 0, 0, 0.1785], ["Sn", "4i", 0, 0, 0.4031], ["Br", "4i", 0, 0, 0.3016], ["Br", "4j", 0.5, 0, 0.0916], ["Cl", "2c", 0.5, 0.5, 0], ["Cl", "4j", 0.5, 0, 0.4057]], "relaxed_in": "r²SCAN+rVV10", "before_relaxation": {"source": "a calculated one from the Alexandria database", "space_group": "Imm2", "cell": {"a": 5.635, "b": 29.468, "c": 5.907}, "sites": [["Cs", "2a", 0, 0, 0], ["Cs", "4d", 0, 0.1798, 0.0669], ["Sn", "4d", 0, 0.4029, 0.0626], ["Br", "4d", 0, 0.3032, 0.0616], ["Br", "4d", 0, 0.4067, 0.5626], ["Cl", "2b", 0, 0.5, 0.0754], ["Cl", "4d", 0, 0.0973, 0.5712]]}}, "notes_on_the_results": {"notes": ["DFT reaches this structure both by itself and after a learned potential has taken the relaxation's first steps. No distortion of lower symmetry was looked for, except any that an order of spins or orbitals brings, so the crystal may be unstable against one.", "The crystal's relaxation began in space group Imm2 with 12 atoms in the primitive cell, and ended within 0.03 Å of the higher symmetry of space group Immm.", "Through its 3 Br and 3 Cl, Sn shares corners with 5 Sn (Sn–Cl/Br–Sn 174 to 180°). That count leaves out Cs.", "No moments survive from a start with parallel spins.", "The band gap is direct, at the zone-boundary point k = (0.5, 0.5, 0). Here k is in the reciprocal axes of the conventional cell.", "At its size, the gap in r²SCAN+rVV10 is typically 20 to 40% too narrow, by our tests, and can be under half the real one."], "on_the_method": {"known_error": "On compounds with a large volume per atom in our tests, it missed measured formation enthalpies by 0.06 eV per atom and volumes by 1.7% on average. Its competing phases and elements may have used any of our builds. Put on one zero, their energies agreed within 0.13 meV per atom in nine of ten, but about one magnetic run in fifty ended in another state."}}, "run_times": {"relaxation_and_ground_state": ["The learned potential PET-MAD, first guess at the structure, which DFT may not use (12 atoms): 13 s on 4 vCPUs (Intel Xeon).", "r²SCAN+rVV10 single point, 3 runs (12 atoms): from 11 s (24 k-points) to 32 s (25 k-points, spin-polarised) on 4 vCPUs, summing to 74 s.", "r²SCAN+rVV10 relaxation, 3 runs (12 atoms): from 8 s (25 k-points, 8 steps) to 11 s (96 k-points, 3 steps) on 16 vCPUs, summing to 27 s.", "r²SCAN+rVV10 single point with band energies (12 atoms, 25 k-points, bands at 47 k-points): 15 s on 16 vCPUs (Intel Xeon).", "r²SCAN+rVV10 single point with band energies (12 atoms, 25 k-points, bands at 9 k-points): 22 s on 4 vCPUs (Intel Xeon).", "r²SCAN+rVV10+SOC single point with band energies, 2 runs (12 atoms, 24 k-points): 13 s (bands at 8 k-points) and 29 s (with a search for the band edges over many further k-points) on 16 vCPUs (Intel Xeon).", "Together these used 30 vCPU-minutes."]}}